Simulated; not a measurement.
{"formula": "BiV3O9", "space_group": "C222_1", "property": "dielectric response", "method": {"name": "r²SCAN perturbation theory, at 0 K", "program": "dft", "known_error": "In our tests of r²SCAN on salts of Pb or Bi, without spin–orbit coupling, no electronic permittivity under 10 was compared with a measurement."}, "notes": ["The indices and the reflectance, at normal incidence, hold well below the gap and above the vibrations, and the polarisability is by Clausius and Mossotti's relation. A single permittivity is a mean over directions, and the single index and the reflectance follow from the mean electronic permittivity. The principal indices are listed lowest first, and the birefringence is their spread.", "Tensors have x along a and y in the plane of a and b, and a Born tensor is that of the atom at its site's listed position, with a row for each direction of the field. An element's sites are numbered in the structure's order.", "The listed frequencies are harmonic, at Γ and transverse, with each degenerate set given once, and a negative one is imaginary. Stability away from Γ wasn't calculated.", "The remaining notes are on the crystal's structure and ground state.", "With spin–orbit coupling a gap in r²SCAN is usually too narrow, so it needn't be nearer the real one than the gap without."], "structure": {"cell": {"a": 8.997, "b": 11.779, "c": 7.521}, "sites": [["Bi", "4a", 0.1235, 0, 0], ["V", "4a", 0.7429, 0, 0], ["V", "8c", 0.0279, 0.3239, 0.468], ["O", "4b", 0, 0.3719, 0.25], ["O", "8c", 0.0147, 0.186, 0.4767], ["O", "8c", 0.1265, 0.3884, 0.9262], ["O", "8c", 0.1513, 0.0259, 0.6783], ["O", "8c", 0.1939, 0.3729, 0.5366]], "relaxed_in": "r²SCAN", "starting_structure": "a calculated one from the Alexandria database"}, "values": {"static_permittivity": null, "electronic_permittivity": 4.41, "ionic_permittivity": null, "refractive_index": 2.1, "principal_refractive_indices": [2.048, 2.109, 2.141], "birefringence": 0.094, "reflectance_below_the_gap": 0.126, "electronic_polarisability_Å3_per_formula_unit": 25.3, "static_permittivity_tensor": null, "electronic_permittivity_tensor": [[4.58, 0, 0], [0, 4.45, 0], [0, 0, 4.19]], "born_charges_e": [{"site": "Bi", "mean": 6.12, "tensor": [[6.78, 0, 0], [0, 6.27, 0.54], [0, -0.54, 5.3]]}, {"site": "V1", "mean": 4.37, "tensor": [[4.79, 0, 0], [0, 4.38, 0.85], [0, -0.92, 3.93]]}, {"site": "V2", "mean": 4.28, "tensor": [[4.17, 0.21, -0.08], [-0.16, 4.42, 0.79], [0.34, -0.49, 4.26]]}, {"site": "O1", "mean": -1.96, "tensor": [[-0.46, 0, -0.13], [0, -0.6, 0], [-0.59, 0, -4.82]]}, {"site": "O2", "mean": -2.0, "tensor": [[-1.03, -0.96, 0.07], [-0.76, -4.4, 0.14], [0.15, 0.51, -0.56]]}, {"site": "O3", "mean": -2.02, "tensor": [[-2.86, -2.03, 0.19], [-2.04, -2.33, 0.13], [0.65, 0.41, -0.88]]}, {"site": "O4", "mean": -2.36, "tensor": [[-2.15, 0.22, 1.16], [0.15, -0.93, -0.03], [1.39, -0.15, -3.99]]}, {"site": "O5", "mean": -2.17, "tensor": [[-3.69, -1.71, -0.46], [-1.88, -1.78, -0.25], [-0.84, -0.47, -1.04]]}], "infrared_active_frequencies_cm-1": [-44, -15, 31, 39, 54, 65, 68, 73, 87, 94, 100, 104, 113, 118, 130, 133, 153, 190, 192, 201, 206, 219, 219, 224, 240, 242, 261, 270, 274, 301, 304, 309, 334, 335, 339, 346, 369, 376, 386, 531, 561, 602, 632, 676, 732, 743, 798, 811, 824, 851, 867, 888, 903, 913, 968, 971, 979], "permittivity_that_each_adds": null, "other_optical_frequencies_cm-1": [59, 92, 106, 147, 179, 219, 246, 260, 310, 334, 350, 356, 531, 590, 770, 857, 914, 990], "highest_polar_longitudinal_frequency_cm-1": 1040}, "ground_state": {"method": "r²SCAN", "program": "dft", "energy_above_hull_meV_per_atom": 45, "magnetic_order": "none"}, "notes_on_the_results": {"notes": ["The static permittivity is too unsure to count as a result. A vibration at Γ is imaginary, at 44i cm⁻¹, so in r²SCAN the crystal would distort, unless zero-point motion or heat holds it. The ions' response holds only at a minimum. Moving the atoms along the vibration at 44i cm⁻¹ would lower the space group to P2_1. From the electrons and the real vibrations alone, the static permittivity would be 19.1 along a, 23.4 along b and 10.6 along c, with a mean of 17.7. That leaves out a polar vibration that came out imaginary or at zero, so a real crystal's value may be far higher for a field along that vibration's dipole.", "The lowest optical vibration's kinetic energy is 40% Bi, 38% O and 23% V, and the highest one's 80% O and 20% V.", "By site, the lowest vibration's kinetic energy is 40% Bi, 32% O4 and 21% V1.", "The remaining notes are on the crystal's structure and ground state.", "Without spin–orbit coupling, a wide gap in r²SCAN of an oxide of Bi is typically within about 10% of the measured edge of absorption."]}, "run_times": {"this_property": ["r²SCAN DFPT Γ-point phonons, permittivity and Born charges with their ground state (26 atoms, 36 k-points, further k-points of its own for the field's response): 4.7 min on 4 vCPUs (AMD EPYC)."]}}